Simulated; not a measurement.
{"formula": "Rb3Dy2ErO6", "space_group": "C2/m", "property": "electric field gradients and quadrupole couplings", "method": {"name": "r²SCAN", "program": "our DFT code", "known_error": "In our tests on 74 crystals, 83 quadrupole couplings of various elements lay typically 10% from the measured ones, and within 25% four times in five, though small ones can be far off."}, "notes": ["The gradients are for atoms at rest. Vzz is the tensor's principal value of largest size. A coupling is the size of eQVzz/h, for the isotope's tabulated quadrupole moment Q (Stone, IAEA, INDC(NDS)-0833, 2021). A site's number counts its element's sites in the structure's order.", "Any hyperfine field from the 4f moments of Dy and Er is left out.", "The remaining notes are on the crystal's structure and ground state.", "Dy and Er are calculated as trivalent, with their 4f electrons held in the core, so those moments and levels are left out. Their PAW files are pslibrary's, regenerated with an added f projector that was set by agreement with VASP.", "The gap in r²SCAN is usually too narrow, but the 4f levels that are left out, above all Pr's and Tb's, can really lie inside a wide gap, and make the real one narrower still."], "structure": {"cell": {"a": 5.999, "b": 10.391, "c": 6.804, "beta": 107.09}, "sites": [["Rb", "2a", 0, 0, 0], ["Rb", "4g", 0, 0.3335, 0], ["Dy", "4h", 0, 0.1667, 0.5], ["Er", "2d", 0, 0.5, 0.5], ["O", "4i", 0.2279, 0, 0.6752], ["O", "8j", 0.2236, 0.3348, 0.6752]], "relaxed_in": "r²SCAN", "starting_structure": "a calculated one from the Alexandria database"}, "values": {"sites": {"Rb1": {"Vzz_1e21_V_per_m2": -13.1, "asymmetry": 0.01, "Vzz_axis": "at 43° to its shortest bond (to O)", "isotope": "87Rb", "quadrupole_coupling_size_MHz": 42.3, "highest_NQR_line_MHz": 21.1}, "Rb2": {"Vzz_1e21_V_per_m2": -13.1, "asymmetry": 0.0, "Vzz_axis": "at 43° to its shortest bond (to O)", "isotope": "87Rb", "quadrupole_coupling_size_MHz": 42.2, "highest_NQR_line_MHz": 21.1}, "Dy": {"Vzz_1e21_V_per_m2": null}, "Er": {"Vzz_1e21_V_per_m2": null}, "O1": {"Vzz_1e21_V_per_m2": 0.21, "asymmetry": 0.61, "isotope": "17O", "quadrupole_coupling_size_MHz": 0.127, "highest_NQR_line_MHz": 0.036}, "O2": {"Vzz_1e21_V_per_m2": 0.21, "asymmetry": 0.6, "isotope": "17O", "quadrupole_coupling_size_MHz": 0.129, "highest_NQR_line_MHz": 0.037}}}, "ground_state": {"method": "r²SCAN", "program": "our DFT code", "energy_above_hull_meV_per_atom": 2, "magnetic_order_without_4f_moments": "none"}, "notes_on_the_results": {"notes": ["In 10²¹ V/m², Vzz comes out as +19.2 (asymmetry 0.00) at Dy and +18.0 (asymmetry 0.00) at Er. That isn't given as a value, since the 4f electrons are frozen as a round shell, which leaves out their own gradient."]}, "run_times": {"this_property": ["Our DFT code, r²SCAN single point with electric field gradients (12 atoms, 200 k-points): 22 s on 4 vCPUs (Intel Xeon)."]}}